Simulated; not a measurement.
{"formula": "Ba2LaO3", "space_group": "Immm", "property": "lattice thermal conductivity", "of": {"temperature_K": 600}, "method": {"name": "the phonons' Boltzmann equation with three-phonon, four-phonon and isotope scattering but none by electrons, and wave-like tunnelling between branches, on forces from r²SCAN", "program": "The DFT code, phono3py 4.13 and FourPhonon 1.3, with our own scripts for the force constants", "known_error": "In our tests near 300 K, some in PBEsol, crystals that were too anharmonic for this method or had imaginary modes came out at 0.3 to 4 times the measured value."}, "notes": ["The crystal is taken as perfectly ordered, and any mixing of its elements on one kind of site, as in a solid solution, would usually lower the conductivity, and greatly if their masses differ widely.", "In r²SCAN the crystal has no gap, or one of under 0.1 eV. Heat that electrons carry, which is most of a good metal's, is left out, and so is their scattering of phonons. In our test, InAs, InSb and black phosphorus, whose calculated gaps are under 0.1 eV, came within 13% of their measured conductivities. Cu, TiC and θ-TaN came within 15% of the lattice's part in published calculations that have that scattering, but W was 4 times as high. Al was about 2 to 3.5 times as high as published even without it. TiN, HfN, TaC and NbC, which were checked for their high values, were 4 to 9 times as high as published lattice parts.", "An element's sites are numbered in the order in which the structure lists them.", "The supercells' electrons are smeared by 0.2 eV, which weakens any anomaly that comes from the Fermi surface.", "Wavevectors q are in the reciprocal axes of the conventional cell."], "caution": "Some of these results are doubtful; see the notes after them.", "values": {"conductivity_W_per_m_K": null}, "structure": {"cell": {"a": 3.771, "b": 5.369, "c": 11.597}, "sites": [["Ba", "4i", 0, 0, 0.3318], ["La", "2a", 0, 0, 0], ["O", "2d", 0.5, 0, 0.5], ["O", "4j", 0.5, 0, 0.1399]], "relaxed_in": "r²SCAN", "starting_structure": "a calculated one from the Alexandria database"}, "ground_state": {"method": "r²SCAN", "program": "dft", "energy_above_hull_meV_per_atom": 60, "magnetic_order": "none"}, "notes_on_the_results": {"notes": ["The conductivity isn't settled, since at 600 K the calculated widths of its phonons are on average 17.9% of their frequencies, counting none as over 100%, and we trust this perturbation theory only up to 8%. Without four-phonon scattering, whose calculated rates are unsure once they are so high, the mean width would be 8.5%. The fitted force constants give no imaginary phonon.", "The solution itself came to 1.37 W/(m K), as a mean over directions. That and the figures below may be far off, and count as no values. In our tests, crystals that were too anharmonic mostly came out at 0.4 to 0.9 times their measured conductivities, but CuI at 4 times. The force constants were fitted to the forces in 156 randomly displaced supercells, without the long-range forces of Born charges, which need a gap.", "By direction, the solution came to 1.67 W/(m K) along a, 1.26 along b and 1.16 along c.", "The heat capacity is 2.08 MJ/(m³ K). In displacements as large as classical thermal motion's, the cubic forces are 28% of the harmonic ones. The strongest bonds set that figure, which says little of a loosely held atom. Over all the modes, most of which carry little heat, the phonons' widths are on average 17.9% of their frequencies, and would be 8.5% without four-phonon scattering. Four-phonon collisions make 29% of the scattering of those that carry the heat.", "Half of the heat is carried by phonons below 50 cm⁻¹, and nine tenths below 143, in a spectrum that reaches 341. Half is carried by free paths of over 8.6 nm, in modes that hold 0.91% of the heat capacity. Half is carried by phonons that are faster than 2.3 km/s, and half by those that live longer than 3.8 ps. These medians follow whichever modes still carry the heat, so more scattering can raise them.", "By frequency, in steps of 50 cm⁻¹ from zero, the shares of the heat are 50, 30, 11, 2, 2 and 4%, with 1% above 300. By branch, counted from the lowest at each wavevector, the first 6 carry 19, 36, 15, 4, 5 and 5%, and the other 12 together 15%.", "These are the 8 modes with the largest shares of the heat on this mesh of 2,210 wavevectors, each with its number of equivalent wavevectors, its frequency, speed and lifetime, and their joint share: branch 2 at q = (0, 1/13, 0), ×2, 12 cm⁻¹, 2.5 km/s, 180 ps, 5.2%; branch 1 at q = (1/17, 0, 0), ×2, 14 cm⁻¹, 2.6 km/s, 130 ps, 4.4%; branch 2 at q = (1/17, 0, 1/5), ×4, 21 cm⁻¹, 2.6 km/s, 62 ps, 4.0%; branch 3 at q = (1/17, 0, 0), ×2, 27 cm⁻¹, 5.0 km/s, 28 ps, 3.6%; branch 1 at q = (0, 0, 1/5), ×2, 14 cm⁻¹, 2.5 km/s, 67 ps, 2.5%; branch 3 at q = (0, 0, 1/5), ×2, 26 cm⁻¹, 4.4 km/s, 19 ps, 2.2%; branch 1 at q = (1/17, 0, 1/5), ×4, 20 cm⁻¹, 2.5 km/s, 32 ps, 1.9%; branch 2 at q = (1/17, 1/13, 1/5), ×8, 25 cm⁻¹, 2.6 km/s, 11 ps, 1.1%. The modes nearest Γ also stand for the longer waves that the mesh misses, so their shares, and those of the lowest frequencies, depend on the mesh. The four-phonon rates are sampled at random, so the lifetime and share of a mode that is scattered mostly that way can be far off.", "It would be 52% higher without four-phonon scattering, the same with one isotope of each element, and the same by relaxation times, which treat every collision as resisting the flow. Tunnelling between modes gives 19% of it, or 0.26 W/(m K), which is left out of the shares of the heat above. Our own correction for the longest sound waves, which phono3py's mesh samples poorly, gives 10% of the conductivity. In grains of 100 nm, whose walls scatter every phonon, it is 1.10 W/(m K), or 80% as much. Of the heat in those grains, tunnelling aside, half is carried below 67 cm⁻¹ and nine tenths below 183, and the lowest three branches carry 62%. With the bulk crystal's tunnelling, the conductivity within such a grain is 1.34 W/(m K) along a, 1.03 along b and 0.93 along c. Tunnelling isn't calculated again for the mean values without four-phonon scattering, with one isotope of each element and in grains, but is held at 0.26 W/(m K).", "By the fitted force constants, the lowest optical mode at Γ is 79 cm⁻¹, moving the atoms mostly along b, with 48% of its kinetic energy on La, 41% on O (41% on O1) and 11% on Ba; and the lowest mode of the waves that double the cell, at q = (1/2, 0, 1/2), is 53 cm⁻¹, moving the atoms mostly along b, with 59% of its kinetic energy on La and 41% on O (40% on O1).", "At 600 K its phonons are strongly damped. Heat then also shifts their frequencies, which is left out, and can change the value by a third or more.", "A separate calculation of its harmonic spectrum, by frozen waves, found no imaginary mode at its own wavevectors.", "The remaining notes are on the crystal's structure and ground state.", "The crystal's relaxation began in space group C2/c with 12 atoms in the primitive cell, and ended within 0.03 Å of the higher symmetry of space group Immm."]}, "run_times": {"this_property": ["Drawing of randomly displaced supercells: 1 s on 4 vCPUs (AMD EPYC).", "r²SCAN single point, 152 runs: from 9 s (18 atoms, 48 k-points) to 45 s (30 atoms, 96 k-points) on 16 vCPUs, summing to 44 min.", "r²SCAN single point, 8 runs (18 atoms, 45 k-points): 25 to 35 s each on 4 vCPUs (AMD EPYC), summing to 4.0 min.", "phono3py and FourPhonon, phonon Boltzmann transport with three-phonon scattering and randomly sampled four-phonon processes, after a fit of force constants to given forces (6 atoms, 2,210 three-phonon q-points): 5.5 min on 16 vCPUs (Intel Xeon).", "Together these used 13 vCPU-hours."]}}